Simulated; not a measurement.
{"material": "amorphous Al₅₃Ti₄₇ oxide", "family": "amorphous high-κ oxides", "design": {"base": "Al", "second": "Ti", "second_percent": 47, "third": null, "third_percent": 0, "fourth": null, "fourth_percent": 0, "nitrogen": 0}, "nominal_atomic_percent": {"Al": 19.38, "O": 63.44, "Ti": 17.18}, "method": "One cell of this glass, which learned potentials quenched from the melt and DFT then relaxed. One cell's values scatter about the glass's. Springs kept the hot anions from pairing. So fast a quench leaves more disorder than a real glass has, and the composition may really crystallise or unmix. VASP then calculated the cells in r²SCAN+rVV10 at one k-point, without spin. A cell counts as relaxed if no force is over 0.15 eV/Å. A learned potential proposes how the ions follow a strain or a field, and directions in which it slides are pinned. That can leave one cell's modulus a fifth too high. The moduli are Voigt's averages, an upper bound. Neighbours are counted within 1.32 times the cation's usual distance to its three nearest anions, and their means are over the cations. The mean bond length averages each kind of bond's median. The formation energy is from the elements' crystals and molecules, whose runs had their own cutoff and k-meshes, with no correction. The electrons' responses are plain r²SCAN's. The spectrum is of independent electrons on a finer mesh, with the empty bands raised by HSE06's shift. Tauc's line is fitted where α is 30,000 to 200,000 per cm, and no gap is given where it ends well below the cells' lowest transitions. The index is at 633 nm, from ε∞ in a finite field, with that spectrum's dispersion.", "check_against_measurements": {"summary": "Against measurements on dense films and bulk glasses of oxides and oxynitrides, this method's mean error, and its root-mean-square error in a change, were: density 1% low and 5% (45 cases); Young's modulus 18% low and 21% (29 cases); index 1% high and 3% (34 cases); dielectric constant κ 3% low and 37% (76 cases); Tauc gap 13% low and 23% (31 cases, and 1 with no value). Over amorphous materials of all sorts, they were 1% high and 2% for 50 bond lengths, and 1% high and 13% for 53 coordination numbers. No formation energy or thermal conductivity was compared.", "properties": {"density": {"bar": "met", "least_change_taken_as_resolved": "12%"}, "Young's modulus": {"bar": "missed, with an error in a change of 21% (23% among films), against a bar of 11% and 64% for predicting no change", "least_change_taken_as_resolved": "26%"}, "refractive index": {"bar": "missed, with an error in a change of 4.1% among films, against a bar of 3.5% and 19% for predicting no change", "least_change_taken_as_resolved": "7%"}, "dielectric constant κ": {"bar": "missed, with an error in a change of 37% (45% among films), against a bar of 15% and 90% for predicting no change", "least_change_taken_as_resolved": "57%"}, "Tauc gap": {"bar": "missed, with an error in a change of 23%, against a bar of 9% and 39% for predicting no change", "least_change_taken_as_resolved": "26%"}, "mean bond length": {"bar": "missed, with an error in a change of 2.7% among films, against a bar of 2% and 22% for predicting no change", "least_change_taken_as_resolved": "4%"}, "mean coordination number": {"bar": "missed, with an error in a change of 13% (15% among films), against a bar of 10% and 69% for predicting no change", "least_change_taken_as_resolved": "17%"}}}, "atoms_in_the_cell": {"Al": 20, "O": 64, "Ti": 17}, "density_g_per_cm3": 3.532, "youngs_modulus_gpa": 137.191, "mean_coordination": 5.054, "mean_bond_length_angstrom": 1.879, "formation_energy_ev_per_atom": -3.256, "bulk_modulus_gpa": 122.117, "shear_modulus_gpa": 52.253, "failures": [], "structure_from_the_learned_potential": {"cubic_cell_side_angstrom": 10.379, "positions_angstrom": {"Al": [[10.173, 9.411, 1.886], [1.808, 7.147, 5.425], [1.726, 8.695, 7.574], [6.162, 0.361, 0.541], [6.874, 2.267, 3.512], [9.903, 9.347, 5.081], [3.621, 5.617, 7.123], [7.097, 8.524, 5.967], [4.488, 8.977, 4.277], [3.229, 6.552, 0.308], [0.408, 0.981, 7.359], [3.574, 9.622, 9.729], [1.424, 1.076, 0.905], [2.448, 8.617, 2.041], [8.445, 6.919, 0.749], [3.529, 6.057, 3.625], [6.271, 8.081, 9.111], [7.439, 8.925, 3.017], [2.059, 3.056, 6.638], [4.215, 1.023, 2.57]], "O": [[7.738, 2.588, 7.665], [9.836, 5.843, 1.013], [0.216, 2.762, 7.23], [3.356, 9.507, 7.962], [2.916, 6.777, 2.049], [5.177, 1.812, 3.836], [7.365, 10.159, 6.452], [8.086, 5.52, 7.211], [5.559, 1.208, 7.662], [6.459, 3.782, 9.416], [2.241, 4.609, 7.404], [1.596, 2.81, 0.12], [0.316, 6.233, 6.282], [6.204, 7.633, 7.261], [3.943, 2.776, 6.236], [4.954, 1.61, 1.044], [4.144, 4.645, 0.47], [1.422, 10.126, 2.125], [3.553, 4.168, 3.561], [1.441, 3.09, 4.992], [0.399, 7.741, 8.538], [3.339, 7.686, 4.52], [10.208, 0.294, 0.422], [7.788, 9.225, 8.927], [2.584, 7.082, 7.138], [3.916, 9.632, 2.719], [6.991, 4.875, 1.228], [7.221, 6.766, 9.873], [0.108, 2.336, 3.07], [1.854, 5.74, 9.837], [0.74, 7.931, 2.551], [6.673, 10.046, 2.004], [1.727, 5.886, 4.173], [2.71, 1.947, 2.283], [7.553, 2.244, 1.951], [9.42, 5.853, 3.705], [4.774, 6.958, 9.83], [9.273, 0.707, 8.285], [2.714, 8.385, 0.241], [1.082, 8.726, 5.803], [4.115, 10.217, 5.448], [9.175, 4.015, 5.554], [4.403, 5.505, 5.531], [9.393, 3.246, 0.143], [2.156, 1.331, 7.048], [1.269, 4.523, 1.971], [6.211, 3.848, 6.211], [8.79, 8.052, 5.634], [7.641, 7.307, 2.301], [9.151, 9.489, 3.398], [7.21, 1.317, 9.92], [2.879, 0.73, 10.311], [5.209, 6.291, 2.997], [4.034, 2.785, 8.864], [6.433, 3.976, 3.75], [7.091, 6.248, 4.974], [10.07, 4.855, 8.735], [5.078, 5.194, 8.028], [9.327, 8.449, 0.591], [5.358, 9.534, 9.85], [10.223, 0.613, 5.665], [0.908, 10.014, 8.393], [6.262, 8.743, 4.391], [8.153, 1.77, 4.534]], "Ti": [[0.435, 4.361, 0.181], [0.526, 6.132, 2.688], [9.07, 6.033, 5.489], [9.812, 2.289, 4.769], [6.366, 5.742, 6.586], [3.57, 2.719, 0.128], [7.648, 2.964, 0.395], [5.766, 5.342, 10.178], [0.949, 6.037, 8.2], [9.701, 9.506, 9.377], [7.475, 0.58, 8.017], [5.673, 3.083, 7.811], [1.764, 3.231, 3.215], [9.042, 3.783, 7.401], [3.884, 0.674, 6.93], [6.79, 5.685, 3.019], [4.795, 3.611, 4.786]]}}, "structure_relaxed_by_dft": {"cubic_cell_side_angstrom": 10.378, "positions_angstrom": {"Al": [[10.177, 9.417, 1.88], [1.811, 7.15, 5.419], [1.732, 8.705, 7.574], [6.161, 0.357, 0.544], [6.868, 2.253, 3.507], [9.899, 9.345, 5.078], [3.628, 5.624, 7.128], [7.093, 8.539, 5.973], [4.494, 8.972, 4.268], [3.232, 6.542, 0.31], [0.408, 0.976, 7.357], [3.569, 9.623, 9.726], [1.421, 1.086, 0.896], [2.449, 8.617, 2.036], [8.448, 6.924, 0.75], [3.531, 6.053, 3.624], [6.261, 8.078, 9.112], [7.44, 8.914, 3.019], [2.062, 3.051, 6.644], [4.201, 1.026, 2.569]], "O": [[7.731, 2.59, 7.672], [9.833, 5.844, 1.016], [0.23, 2.76, 7.267], [3.362, 9.507, 7.961], [2.914, 6.773, 2.047], [5.169, 1.809, 3.834], [7.35, 10.174, 6.449], [8.08, 5.506, 7.203], [5.551, 1.211, 7.678], [6.445, 3.764, 9.431], [2.249, 4.611, 7.398], [1.6, 2.816, 0.12], [0.322, 6.229, 6.278], [6.208, 7.631, 7.26], [3.94, 2.76, 6.23], [4.956, 1.618, 1.045], [4.138, 4.664, 0.462], [1.428, 10.132, 2.113], [3.552, 4.172, 3.566], [1.435, 3.078, 5.002], [0.402, 7.747, 8.535], [3.342, 7.684, 4.518], [10.202, 0.309, 0.42], [7.78, 9.221, 8.93], [2.586, 7.086, 7.139], [3.914, 9.632, 2.714], [6.992, 4.866, 1.225], [7.219, 6.764, 9.877], [0.097, 2.348, 3.065], [1.851, 5.74, 9.834], [0.746, 7.937, 2.552], [6.676, 10.034, 2.003], [1.729, 5.882, 4.173], [2.702, 1.955, 2.283], [7.56, 2.238, 1.952], [9.439, 5.857, 3.715], [4.772, 6.96, 9.822], [9.272, 0.697, 8.277], [2.716, 8.38, 0.236], [1.078, 8.726, 5.803], [4.126, 10.209, 5.444], [9.188, 4.004, 5.562], [4.404, 5.506, 5.532], [9.392, 3.257, 0.134], [2.155, 1.319, 7.037], [1.27, 4.527, 1.97], [6.204, 3.847, 6.205], [8.782, 8.052, 5.639], [7.648, 7.294, 2.305], [9.148, 9.484, 3.397], [7.208, 1.309, 9.917], [2.882, 0.736, 10.312], [5.208, 6.296, 2.992], [4.015, 2.798, 8.855], [6.427, 3.964, 3.74], [7.094, 6.225, 4.963], [10.068, 4.869, 8.731], [5.087, 5.19, 8.027], [9.329, 8.452, 0.592], [5.353, 9.532, 9.853], [10.215, 0.615, 5.664], [0.915, 10.021, 8.406], [6.265, 8.728, 4.391], [8.136, 1.774, 4.549]], "Ti": [[0.436, 4.371, 0.18], [0.532, 6.137, 2.684], [9.072, 6.023, 5.494], [9.805, 2.285, 4.758], [6.364, 5.745, 6.573], [3.566, 2.723, 0.13], [7.649, 2.958, 0.396], [5.767, 5.345, 10.175], [0.951, 6.045, 8.19], [9.702, 9.514, 9.379], [7.473, 0.583, 8.023], [5.67, 3.083, 7.821], [1.766, 3.241, 3.226], [9.053, 3.772, 7.413], [3.888, 0.678, 6.921], [6.785, 5.674, 3.014], [4.802, 3.606, 4.791]]}}, "run_times": ["melt and quench on the learned potential PET-MAD-S 1.6 (with VASP's single points, to correct its pressure), 6 runs (96 to 104 atoms): 3,215 to 8,626 s each on 4 vCPUs (AMD EPYC, Intel Xeon).", "r²SCAN+rVV10 relaxation in VASP, 6 runs (96 to 104 atoms): 420 to 1,462 s each on 16 vCPUs (AMD EPYC, Intel Xeon).", "r²SCAN response to a field in VASP, 4 runs (101 to 104 atoms): 1,082 to 2,287 s each on 16 vCPUs (AMD EPYC).", "r²SCAN+rVV10 force constants in VASP, 4 runs (101 to 104 atoms): 556 to 1,170 s each on 16 vCPUs (AMD EPYC).", "r²SCAN+rVV10 elastic constants in VASP, 6 runs (96 to 104 atoms): 766 to 1,223 s each on 16 vCPUs (AMD EPYC, Intel Xeon).", "HSE06 levels in VASP, 4 runs (101 to 104 atoms): 155 to 272 s each on 16 vCPUs (AMD EPYC, Intel Xeon).", "r²SCAN optical spectrum in VASP, 4 runs (101 to 104 atoms): 462 to 863 s each on 16 vCPUs (AMD EPYC, Intel Xeon)."]}